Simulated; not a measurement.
{"formula": "ZnTiF6·6H2O", "space_group": "R-3", "property": "orbital make-up of the electronic states", "method": {"name": "r²SCAN+rVV10, with Löwdin's projections of the states", "program": "our DFT code", "known_error": "In our tests on 61 crystals, our DFT code and VASP agreed within 0.05 eV on a centre and 1 point on a share nine times in ten, but another choice of orbitals often changes a share by 10 to 60% of itself, and typically moves a centre by 0.1 eV, or by 0.3 for an early metal's d and 0.7 for a metal's p."}, "notes": ["Our DFT code projects the states on free atoms' orbitals, made orthogonal by Löwdin's method, and our own script averages over energy, so counts and shares are approximate.", "A shell's centre is the mean energy of the middle 80% of its filled states, over all its element's atoms, and its marks are the means around their 10% and 90% points. Its count includes its share of the bonds, so a formally empty shell has one too.", "What a shell has below the lowest energy that is counted, as in the 2s bands of N, O and F, is left out, so its count can be short.", "In our tests against measurement (in arXiv:1505.05245 and arXiv:2007.11150), r²SCAN put the d states of Zn and Cd 1.6 to 3.2 eV too high.", "Energies are from the valence-band top, and states are counted down to −12 eV, or −17 for Zn 3d. A shell may have gaps between its marks, so its centre is a mean and needn't be a level. Weight in a distant band can pull a mark far out, and the centre too.", "The shares of the highest filled and the lowest empty state are means over any states that are degenerate with them. Those within 0.3 eV can differ, since a flatter band nearby can outweigh that state.", "The rest of the states lies in shells that aren't named, such as most elements' outer s, or in no orbital, as between the atoms. Most metals' empty p shells aren't projected on, so their neighbours' counts and shares take in part of that weight.", "The remaining notes are on the crystal's structure and ground state.", "In a wide-gap oxide of Ti, V, Nb, Ta, Mo or W, the gap in r²SCAN+rVV10 is typically 0 to 15% below the measured edge of absorption, by our tests."], "caution": "The crystal's structure or ground state is in some doubt; see the notes after the results.", "structure": {"cell": {"a": 9.463, "c": 9.656}, "sites": [["Zn", "3a", 0, 0, 0], ["Ti", "3b", 0, 0, 0.5], ["O", "18f", -0.0034, 0.18, 0.1202], ["H", "18f", 0.0367, 0.8407, 0.7832], ["H", "18f", 0.0906, 0.289, 0.1113], ["F", "18f", 0.1011, 0.9147, 0.6116]], "relaxed_in": "r²SCAN+rVV10", "starting_structure": "a measured one from the Crystallography Open Database"}, "values": {"filled_shells": {"Zn 3d": {"electrons_per_atom": 10.0, "centre_eV": -2.77, "lower_mark_eV": -4.6, "upper_mark_eV": -0.6}, "Ti 3d": {"electrons_per_atom": 1.7, "centre_eV": -4.25, "lower_mark_eV": -4.9, "upper_mark_eV": -3.6}, "O 2p": {"electrons_per_atom": 5.1, "centre_eV": -3.43, "lower_mark_eV": -7.1, "upper_mark_eV": -0.5}, "H 1s": {"electrons_per_atom": 0.3, "centre_eV": -6.68, "lower_mark_eV": -7.1, "upper_mark_eV": -3.9}, "F 2p": {"electrons_per_atom": 5.6, "centre_eV": -3.13, "lower_mark_eV": -4.6, "upper_mark_eV": -2.1}}, "shares_within_0.3_eV_of_the_valence_band_top_percent": {"O 2p": 67, "Zn 3d": 28, "F 2p": 1, "H 1s": 1, "the rest": 3}, "shares_within_0.3_eV_of_the_conduction_band_bottom_percent": {"Ti 3d": 82, "F 2p": 15, "H 1s": 1, "the rest": 2}, "shares_of_the_highest_filled_state_percent": {"O 2p": 71, "Zn 3d": 26, "F 2p": 1, "the rest": 2}, "shares_of_the_lowest_empty_state_percent": {"Ti 3d": 82, "F 2p": 13, "H 1s": 2, "the rest": 2}}, "ground_state": {"method": "r²SCAN+rVV10", "program": "our DFT code", "energy_above_hull_meV_per_atom": 0, "magnetic_order": "none"}, "notes_on_the_results": {"notes": ["The remaining notes are on the crystal's structure and ground state.", "The crystal's relaxation moved far from the starting structure.", "Its volume ends 5% smaller than in the measured structure from which it began. The calculation leaves out thermal and zero-point expansion."]}, "run_times": {"this_property": ["Our DFT code, r²SCAN+rVV10 single point with density of states (26 atoms, 4×4×4 k-mesh, 9×9×9 k-mesh for the density of states): 20 s on 16 vCPUs (AMD EPYC)."]}}